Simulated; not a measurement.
{"material": "HfN on GaSb(110)", "family": "semiconductors under one contact", "design": {"semiconductor": "GaSb", "face": "(110)", "contact": "HfN"}, "name": "HfN on GaSb(110)", "semiconductor": "GaSb", "semiconductor_face": "(110)", "contact": "HfN", "contact_structure": "rock salt", "contact_space_group": "Fm-3m", "spin": "none, so any magnetic order is left out", "terminating_element": null, "segregated_element": null, "method": "Periodic cells of alternating semiconductor and contact, each with two interfaces and its own orientation of the contact, which takes the strain. The learned potential PET-MAD chose each cell's endings and arrangement. Our DFT code then relaxed all but the semiconductor's middle in r²SCAN (PAW, 480 eV). A barrier joins r²SCAN's Fermi level to the bulk's HSE06 band edges through the electrostatic potential in that middle, with spin–orbit coupling in the valence edge. It and the interface energy are means of the cell's two interfaces. The interface energy is against the bulk semiconductor and the strained contact, whose strain energy is the learned potential's, at the chemical potentials given, which are in the middle of any range that is left free, and against the pure element for any added atoms. That with no reservoir has each cell at the potentials that favour it least, of those that the two crystals allow. A relaxation has settled once its forces are under 0.12 eV/Å and the next step promises under 0.03 eV, or once they are under 0.35 eV/Å and two steps have gained under 0.03 eV.", "check_against_measurements": {"summary": "The calculated electron barriers were compared with 84 published values, for cleanly laid metals and a few silicides on 16 semiconductors, and their difference between two semiconductors under one contact was 0.42 eV off (root mean square), or 0.38 eV without two partly finished cases. Diamond, SiC, GaN and ZnO were then set aside, as their barriers had been 0.6 to 1.2 eV off in separate checks of changing the contact, and on the other eleven it was 0.30 eV off, against 0.58 eV for predicting none, with barriers that were 0.16 eV too low on average, and nearly 0.4 eV on ZnS, ZnTe and CdTe. The difference between two contacts on one III–V crystal was worse than predicting none, and so was that between two nitrides or other such compounds on Si or Ge. On Ge, counting a later comparison, six of the seven contacts that were calculated under 0.35 eV measure 0.49 to 0.60. The ordered alloys, InAs, GaSb, AlSb, AlP, BP, BAs, BeTe, CdSe, the polar faces of CdS, compound contacts on any of these but Si and Ge, hole barriers, interface energies and the effect of changing the face are unchecked.", "properties": {"electron barrier": {"bar": "missed, with an error in a change of 0.42 eV, against a bar of 0.40 and 1.50 for predicting no change, once two partly finished cases are counted", "least_change_taken_as_resolved": "0.45 eV"}}, "failed": {"a barrier's change between two contacts on one III–V crystal": "an error in a change of 0.22 eV, against a bar of 0.40 and 0.17 for predicting no change", "a barrier's change between two nitrides or other such compounds on Si or Ge": "an error in a change of 0.36 eV, against a bar of 0.40 and 0.26 for predicting no change"}}, "notes": ["with one cell, the barrier is that of the arrangement found, and another search could give a different one", "every interface is clean and at 0 K; the search lets the outer 3 to 4 Å of each crystal mix, which for a reactive metal can take up most or all of the contact, as that may be only 11 Å thick", "the search is short and can miss the lowest arrangement, and the barriers have no image lowering or band bending", "the k-mesh is shifted to leave out the zone's centre, so states at a band's very edge aren't sampled; a negative barrier means that the Fermi level lies in the band, and its size is rough", "VASP supplied the band edges' small steps from the k-mesh to the true extrema, and the spin–orbit shift"], "caution": "Some of these results are doubtful; see the notes after them.", "electron_barrier_eV": 0.62, "hole_barrier_eV": -0.09, "hse06_band_gap_eV": 0.54, "interface_energy_J_per_m2": 1.13, "interface_energy_with_no_reservoir_J_per_m2": 1.13, "values_are": "means over the cells", "cells_without_a_result": 0, "barrier_standard_error_eV": 0.14, "barrier_standard_error_is": "from the 0.14 eV by which such a contact's cells usually scatter", "chemical_potentials_against_the_elements_eV": {"Ga": -0.23, "Sb": -0.23, "Hf": -1.88, "N": -1.88}, "cells": [{"contact_face": "(100)", "contact_strains_percent": [1.6, -4.2], "area_angstrom2": 79.8, "formula": "Ga42Hf48N48Sb42", "electron_barrier_eV": 0.62, "hole_barrier_eV": -0.09, "interface_energy_J_per_m2": 1.13, "k_mesh": [4, 2, 1], "largest_force_eV_per_angstrom": 0.099, "relaxation_settled": true, "thickest_mixed_layer_angstrom": 0.0, "contact_atoms": 96, "contact_atoms_over_3.6_angstrom_from_the_semiconductors": 64, "structure_from_the_learned_potential": {"lattice_angstrom": [[0.0, 6.132, 0.0], [-13.008, 0.0, 0.0], [1.621, -1.541, 45.36]], "species": ["N", "N", "N", "N", "N", "N", "N", "N", "Hf", "Hf", "Hf", "Hf", "Hf", "Hf", "Hf", "Hf", "N", "N", "N", "N", "Hf", "N", "N", "N", "N", "Hf", "Hf", "Hf", "Hf", "Hf", "Hf", "Hf", "Ga", "Ga", "Ga", "Sb", "Sb", "Sb", "Sb", "Ga", "Ga", "Sb", "Ga", "Sb", "Ga", "Sb", "Sb", "Ga", "Ga", "Sb", "Sb", "Ga", "Ga", "Ga", "Sb", "Sb", "Sb", "Sb", "Sb", "Ga", "Ga", "Ga", "Sb", "Sb", "Sb", "Ga", "Ga", "Ga", "Sb", "Sb", "Sb", "Ga", "Ga", "Ga", "Sb", "Sb", "Sb", "Ga", "Ga", "Ga", "Sb", "Sb", "Sb", "Ga", "Ga", "Ga", "Sb", "Sb", "Sb", "Ga", "Ga", "Ga", "Sb", "Sb", "Ga", "Ga", "Ga", "Sb", "Sb", "Ga", "Ga", "Sb", "Sb", "Ga", "Sb", "Sb", "Ga", "Ga", "Ga", "Sb", "Sb", "Sb", "Sb", "Ga", "Ga", "Ga", "Hf", "Hf", "Hf", "Hf", "Hf", "Hf", "Hf", "N", "N", "N", "N", "Hf", "N", "N", "N", "N", "Hf", "Hf", "Hf", "Hf", "Hf", "Hf", "Hf", "Hf", "N", "N", "N", "N", "N", "N", "N", "N", "N", "N", "N", "N", "N", "N", "N", "N", "Hf", "Hf", "Hf", "Hf", "Hf", "Hf", "Hf", "Hf", "N", "N", "N", "N", "N", "N", "N", "N", "Hf", "Hf", "Hf", "Hf", "Hf", "Hf", "Hf", "Hf"], "cartesian_positions_angstrom": [[-10.841, 5.24, -19.253], [-4.337, 2.187, -19.123], [-4.336, 5.251, -19.207], [-10.841, 2.175, -19.221], [-7.603, 5.248, -19.185], [-1.071, 5.248, -19.186], [-1.074, 2.179, -19.172], [-7.599, 2.178, -19.168], [-9.237, 3.718, -19.289], [-2.705, 3.717, -19.296], [-5.974, 3.718, -19.293], [-12.45, 3.718, -19.288], [-9.237, 0.63, -19.27], [-2.708, 0.653, -19.274], [-12.451, 0.631, -19.272], [-5.971, 0.653, -19.27], [-9.23, 3.703, -17.114], [-12.453, 3.703, -17.112], [-5.981, 3.747, -17.111], [-2.693, 3.746, -17.115], [-10.841, 2.128, -16.975], [-2.7, 0.646, -17.029], [-5.973, 0.645, -17.026], [-9.246, 0.632, -17.028], [-12.436, 0.63, -17.03], [-4.339, 5.286, -16.933], [-7.624, 5.249, -16.922], [-1.055, 5.248, -16.923], [-7.568, 2.187, -16.904], [-1.107, 2.186, -16.908], [-4.338, 2.229, -16.884], [-10.844, 5.14, -16.427], [-10.835, 3.056, -14.236], [-2.106, 2.828, -14.26], [-6.54, 2.826, -14.261], [-4.324, 4.484, -14.102], [-8.636, 4.746, -14.114], [-0.024, 4.75, -14.111], [-10.836, 1.615, -11.982], [-8.661, 0.074, -11.914], [-0.004, 0.075, -11.908], [-2.179, 1.544, -11.922], [-4.333, 6.093, -11.95], [-6.484, 1.544, -11.923], [-10.835, 3.089, -9.776], [-13.002, 4.615, -9.771], [-8.669, 4.616, -9.773], [-6.496, 3.069, -9.763], [-2.168, 3.068, -9.762], [-4.332, 4.599, -9.748], [-10.837, 1.54, -7.604], [-8.672, 6.127, -7.596], [-13.002, 6.127, -7.596], [-4.334, 6.136, -7.59], [-2.16, 1.534, -7.585], [-6.507, 1.534, -7.586], [0.0, 4.599, -5.42], [-8.672, 4.599, -5.42], [-4.336, 4.599, -5.42], [-10.84, 3.066, -5.42], [-6.504, 3.066, -5.42], [-2.168, 3.066, -5.42], [-10.84, 1.533, -3.252], [-6.504, 1.533, -3.252], [-2.168, 1.533, -3.252], [-8.672, 0.0, -3.252], [-4.336, 0.0, -3.252], [0.0, 0.0, -3.252], [-8.672, 4.599, -1.084], [-4.336, 4.599, -1.084], [0.0, 4.599, -1.084], [-6.504, 3.066, -1.084], [-2.168, 3.066, -1.084], [-10.84, 3.066, -1.084], [-6.504, 1.533, 1.084], [-2.168, 1.533, 1.084], [-10.84, 1.533, 1.084], [-4.336, 0.0, 1.084], [0.0, 0.0, 1.084], [-8.672, 0.0, 1.084], [-4.336, 4.599, 3.252], [0.0, 4.599, 3.252], [-8.672, 4.599, 3.252], [-2.168, 3.066, 3.252], [-10.84, 3.066, 3.252], [-6.504, 3.066, 3.252], [-2.168, 1.533, 5.42], [-10.84, 1.533, 5.42], [-6.504, 1.533, 5.42], [0.0, 0.0, 5.42], [-8.672, 0.0, 5.42], [-4.336, 0.0, 5.42], [-0.009, 4.598, 7.586], [-8.67, 4.597, 7.585], [-10.844, 3.069, 7.59], [-2.174, 3.058, 7.597], [-6.504, 3.059, 7.596], [-4.339, 4.603, 7.604], [-10.847, 1.527, 9.746], [-8.681, 6.131, 9.762], [-0.003, 6.129, 9.764], [-6.508, 1.545, 9.771], [-2.176, 1.545, 9.772], [-4.342, 6.15, 9.776], [-8.697, 4.599, 11.92], [-13.001, 4.6, 11.924], [-10.85, 3.015, 11.95], [-6.519, 3.132, 11.914], [-2.17, 3.131, 11.915], [-4.344, 4.675, 11.983], [-6.545, 1.667, 14.11], [-2.14, 1.666, 14.11], [-10.844, 1.406, 14.104], [-0.049, 5.88, 14.258], [-8.636, 5.874, 14.256], [-4.34, 6.116, 14.237], [-4.344, 2.063, 16.439], [-10.85, 5.288, 16.87], [-7.62, 5.243, 16.904], [-1.068, 5.243, 16.912], [-7.564, 2.173, 16.923], [-1.128, 2.172, 16.928], [-10.85, 2.21, 16.936], [-2.745, 3.69, 17.022], [-5.94, 3.69, 17.021], [-12.482, 3.702, 17.024], [-9.212, 3.702, 17.018], [-4.343, 5.187, 16.976], [-9.203, 0.67, 17.104], [-12.491, 0.67, 17.109], [-5.958, 0.624, 17.106], [-2.728, 0.624, 17.11], [-9.22, 3.711, 19.266], [-5.952, 3.688, 19.267], [-12.479, 3.711, 19.271], [-2.738, 3.688, 19.27], [-12.483, 0.641, 19.296], [-5.952, 0.642, 19.287], [-9.216, 0.641, 19.29], [-2.737, 0.642, 19.291], [-7.585, 5.235, 19.169], [-1.099, 5.235, 19.175], [-7.581, 2.172, 19.18], [-1.103, 2.173, 19.185], [-4.342, 5.231, 19.222], [-10.847, 2.175, 19.204], [-10.848, 5.244, 19.121], [-4.342, 2.164, 19.234], [-2.717, 0.637, 21.595], [-12.472, 0.64, 21.589], [-9.22, 0.64, 21.572], [-5.966, 0.637, 21.584], [-2.716, 3.703, 21.567], [-12.473, 3.704, 21.57], [-9.219, 3.704, 21.543], [-5.966, 3.702, 21.565], [-1.095, 2.173, 21.525], [-10.85, 2.175, 21.52], [-7.593, 2.173, 21.519], [-4.344, 2.17, 21.568], [-1.091, 5.236, 21.529], [-10.85, 5.237, 21.511], [-7.596, 5.236, 21.523], [-4.343, 5.234, 21.547], [-1.089, 5.238, 23.786], [-10.845, 5.236, 23.78], [-7.595, 5.236, 23.789], [-4.342, 5.238, 23.8], [-1.089, 2.174, 23.773], [-10.844, 2.172, 23.777], [-7.597, 2.172, 23.776], [-4.342, 2.174, 23.795], [-12.475, 0.638, 23.835], [-9.223, 0.635, 23.814], [-5.97, 0.638, 23.838], [-2.717, 0.64, 23.855], [-12.471, 3.708, 23.83], [-9.223, 3.706, 23.782], [-5.974, 3.708, 23.834], [-2.717, 3.71, 23.835]]}, "structure_relaxed_in_r2scan": {"lattice_angstrom": [[0.0, 6.132, 0.0], [-13.008, 0.0, 0.0], [1.625, -1.543, 45.344]], "species": ["N", "N", "N", "N", "N", "N", "N", "N", "Hf", "Hf", "Hf", "Hf", "Hf", "Hf", "Hf", "Hf", "N", "N", "N", "N", "Hf", "N", "N", "N", "N", "Hf", "Hf", "Hf", "Hf", "Hf", "Hf", "Hf", "Ga", "Ga", "Ga", "Sb", "Sb", "Sb", "Sb", "Ga", "Ga", "Sb", "Ga", "Sb", "Ga", "Sb", "Sb", "Ga", "Ga", "Sb", "Sb", "Ga", "Ga", "Ga", "Sb", "Sb", "Sb", "Sb", "Sb", "Ga", "Ga", "Ga", "Sb", "Sb", "Sb", "Ga", "Ga", "Ga", "Sb", "Sb", "Sb", "Ga", "Ga", "Ga", "Sb", "Sb", "Sb", "Ga", "Ga", "Ga", "Sb", "Sb", "Sb", "Ga", "Ga", "Ga", "Sb", "Sb", "Sb", "Ga", "Ga", "Ga", "Sb", "Sb", "Ga", "Ga", "Ga", "Sb", "Sb", "Ga", "Ga", "Sb", "Sb", "Ga", "Sb", "Sb", "Ga", "Ga", "Ga", "Sb", "Sb", "Sb", "Sb", "Ga", "Ga", "Ga", "Hf", "Hf", "Hf", "Hf", "Hf", "Hf", "Hf", "N", "N", "N", "N", "Hf", "N", "N", "N", "N", "Hf", "Hf", "Hf", "Hf", "Hf", "Hf", "Hf", "Hf", "N", "N", "N", "N", "N", "N", "N", "N", "N", "N", "N", "N", "N", "N", "N", "N", "Hf", "Hf", "Hf", "Hf", "Hf", "Hf", "Hf", "Hf", "N", "N", "N", "N", "N", "N", "N", "N", "Hf", "Hf", "Hf", "Hf", "Hf", "Hf", "Hf", "Hf"], "cartesian_positions_angstrom": [[-10.844, 5.255, -19.312], [-4.337, 2.196, -19.119], [-4.335, 5.262, -19.209], [-10.844, 2.185, -19.23], [-7.597, 5.26, -19.194], [-1.086, 5.259, -19.199], [-1.074, 2.189, -19.156], [-7.609, 2.188, -19.156], [-9.243, 3.729, -19.268], [-2.692, 3.72, -19.273], [-5.984, 3.72, -19.281], [-12.446, 3.728, -19.279], [-9.235, 0.646, -19.278], [-2.706, 0.672, -19.277], [-12.451, 0.648, -19.285], [-5.978, 0.67, -19.267], [-9.258, 3.728, -17.101], [-12.422, 3.73, -17.105], [-5.997, 3.754, -17.098], [-2.686, 3.754, -17.095], [-10.848, 2.146, -16.993], [-2.696, 0.65, -17.022], [-5.983, 0.65, -17.014], [-9.269, 0.63, -17.022], [-12.414, 0.628, -17.017], [-4.334, 5.281, -16.946], [-7.636, 5.255, -16.924], [-1.038, 5.254, -16.932], [-7.538, 2.194, -16.877], [-1.14, 2.19, -16.891], [-4.337, 2.245, -16.866], [-10.845, 5.152, -16.343], [-10.836, 2.987, -14.23], [-2.102, 2.81, -14.256], [-6.553, 2.8, -14.254], [-4.33, 4.435, -14.117], [-8.662, 4.733, -14.112], [0.001, 4.736, -14.11], [-10.835, 1.603, -11.952], [-8.673, 0.056, -11.9], [0.009, 0.059, -11.899], [-2.174, 1.522, -11.931], [-4.332, 6.078, -11.956], [-6.49, 1.521, -11.927], [-10.836, 3.087, -9.752], [-13.004, 4.605, -9.767], [-8.67, 4.606, -9.766], [-6.492, 3.064, -9.765], [-2.173, 3.063, -9.767], [-4.332, 4.599, -9.754], [-10.838, 1.532, -7.596], [-8.667, 6.13, -7.592], [-13.009, 6.13, -7.592], [-4.334, 6.142, -7.588], [-2.163, 1.539, -7.59], [-6.505, 1.539, -7.589], [0.0, 4.599, -5.42], [-8.672, 4.599, -5.42], [-4.336, 4.599, -5.42], [-10.84, 3.066, -5.42], [-6.504, 3.066, -5.42], [-2.168, 3.066, -5.42], [-10.84, 1.533, -3.252], [-6.504, 1.533, -3.252], [-2.168, 1.533, -3.252], [-8.672, 0.0, -3.252], [-4.336, 0.0, -3.252], [0.0, 0.0, -3.252], [-8.672, 4.599, -1.084], [-4.336, 4.599, -1.084], [0.0, 4.599, -1.084], [-6.504, 3.066, -1.084], [-2.168, 3.066, -1.084], [-10.84, 3.066, -1.084], [-6.504, 1.533, 1.084], [-2.168, 1.533, 1.084], [-10.84, 1.533, 1.084], [-4.336, 0.0, 1.084], [0.0, 0.0, 1.084], [-8.672, 0.0, 1.084], [-4.336, 4.599, 3.252], [0.0, 4.599, 3.252], [-8.672, 4.599, 3.252], [-2.168, 3.066, 3.252], [-10.84, 3.066, 3.252], [-6.504, 3.066, 3.252], [-2.168, 1.533, 5.42], [-10.84, 1.533, 5.42], [-6.504, 1.533, 5.42], [0.0, 0.0, 5.42], [-8.672, 0.0, 5.42], [-4.336, 0.0, 5.42], [-0.004, 4.602, 7.589], [-8.67, 4.602, 7.588], [-10.841, 3.074, 7.589], [-2.166, 3.061, 7.593], [-6.507, 3.061, 7.593], [-4.336, 4.596, 7.595], [-10.842, 1.526, 9.753], [-8.681, 6.125, 9.763], [0.006, 6.124, 9.766], [-6.503, 1.533, 9.766], [-2.171, 1.534, 9.766], [-4.336, 6.146, 9.754], [-8.685, 4.58, 11.923], [-13.0, 4.582, 11.929], [-10.844, 3.008, 11.951], [-6.503, 3.113, 11.902], [-2.173, 3.114, 11.903], [-4.338, 4.657, 11.952], [-6.511, 1.65, 14.11], [-2.164, 1.652, 14.11], [-10.84, 1.371, 14.12], [-0.052, 5.866, 14.256], [-8.626, 5.858, 14.248], [-4.339, 6.04, 14.23], [-4.338, 2.064, 16.349], [-10.848, 5.294, 16.833], [-7.644, 5.244, 16.865], [-1.035, 5.243, 16.886], [-7.545, 2.178, 16.925], [-1.135, 2.175, 16.928], [-10.847, 2.206, 16.946], [-2.766, 3.683, 17.017], [-5.919, 3.687, 17.01], [-12.48, 3.706, 17.007], [-9.201, 3.707, 17.011], [-4.332, 5.195, 16.989], [-9.186, 0.67, 17.091], [-12.498, 0.673, 17.101], [-5.923, 0.646, 17.101], [-2.758, 0.645, 17.099], [-9.205, 3.722, 19.274], [-5.942, 3.694, 19.269], [-12.486, 3.72, 19.268], [-2.732, 3.695, 19.281], [-12.48, 0.645, 19.272], [-5.946, 0.655, 19.268], [-9.202, 0.647, 19.262], [-2.733, 0.653, 19.274], [-7.573, 5.244, 19.157], [-1.099, 5.246, 19.158], [-7.588, 2.176, 19.182], [-1.089, 2.178, 19.186], [-4.339, 5.24, 19.234], [-10.846, 2.182, 19.2], [-10.848, 5.252, 19.115], [-4.338, 2.174, 19.289], [-2.718, 0.648, 21.585], [-12.467, 0.648, 21.565], [-9.22, 0.649, 21.552], [-5.963, 0.646, 21.565], [-2.717, 3.709, 21.571], [-12.47, 3.711, 21.564], [-9.219, 3.71, 21.524], [-5.961, 3.711, 21.562], [-1.096, 2.183, 21.505], [-10.848, 2.182, 21.494], [-7.584, 2.183, 21.496], [-4.334, 2.178, 21.585], [-1.084, 5.243, 21.511], [-10.848, 5.243, 21.501], [-7.599, 5.243, 21.513], [-4.336, 5.241, 21.531], [-1.088, 5.242, 23.778], [-10.84, 5.242, 23.761], [-7.594, 5.242, 23.778], [-4.341, 5.243, 23.789], [-1.089, 2.187, 23.772], [-10.84, 2.186, 23.764], [-7.599, 2.185, 23.772], [-4.337, 2.185, 23.808], [-12.475, 0.647, 23.835], [-9.223, 0.647, 23.816], [-5.958, 0.645, 23.837], [-2.71, 0.645, 23.853], [-12.464, 3.718, 23.828], [-9.222, 3.715, 23.746], [-5.974, 3.716, 23.833], [-2.71, 3.718, 23.839]]}}], "notes_on_the_results": {"notes": ["at hole barriers under −0.07 eV the Fermi level is inside r²SCAN's own valence band, whose holes may hold the barrier up", "the calculated gap is 0.2 to 0.4 eV narrower than the measured one"]}, "run_times": ["structure search with the learned potential PET-MAD, 4 runs (110 to 228 atoms): 503 to 1,380 s each on 16 vCPUs (AMD EPYC).", "r²SCAN relaxation in our DFT code (180 atoms): 414 s on 16 vCPUs (AMD EPYC).", "r²SCAN single point in our DFT code (180 atoms): 597 s on 60 vCPUs (Intel Xeon)."]}